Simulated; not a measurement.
{"material": "A free film of tetragonal (P4₂/nmc) ZrO2 with (001) faces, 3 layers of cations thick, at its crystal's own lattice, bare", "series": ["A free film of tetragonal (P4₂/nmc) ZrO2 with (001) faces, at its crystal's own lattice, bare. What changes is the thickness.", "A free film of a compound in the phase tetragonal (P4₂/nmc) with (001) faces, 3 layers of cations thick, at its crystal's own lattice, bare. What changes is the compound.", "A free film of ZrO2 with faces that come from the fluorite cube's {100}, 3 layers of cations thick, at its crystal's own lattice, bare. What changes is the phase and its face."], "method": "Plane-wave PAW DFT in VASP 6.6.1, with static nuclei and a 600 eV cutoff, on a neutral periodic film of Zr6O12 with 14 Å of vacuum and a dipole correction. It was cut from the crystal's r²SCAN+rVV10 structure (indexed on a cell of 3.595, 3.595 and 5.204 Å at 90.0°, 90.0° and 90.0°), with a face of 5.084 × 5.084 Å at 90.0°. Energies are on a 2×2 k-mesh that is shifted off Γ. Levels are on a 2×2 one with Γ, which can miss a band's edge, and so are HSE06's energies, as differences from r²SCAN+rVV10's. One-shot HSE06 is HSE06's energy and levels on r²SCAN+rVV10's orbitals, without self-consistency. There is no vibrational energy, substrate or electrode. The learned potential PET-MAD, with an electrostatic term of ours, relaxed 153 arrangements of a face on 1 cut between the layers of cations, with the inside held, and then 10 whole films. It also relaxed 4 starts made from the forms that like films take at another thickness or strain, in a smaller cell or in a like compound. With steps from PET-MAD, r²SCAN+rVV10 relaxed 1 structure. No larger cell was searched, and no other phase unless this film or a like one fell into it. Every atom was free, with no symmetry. The other functionals' values are single points on that structure and on its crystal's. By our own marks, a film keeps its phase if at most a twentieth of its middle layers' bonds break, as few are new, and as vectors they lie within 0.3 Å of the crystal's on average, and keep 40% of the differences between their lengths. A bond that moves by over 1.2 Å counts as broken.", "known_errors": ["r²SCAN+rVV10's bare surface energies, as means over Wulff shapes, against 17 measured on oxides, nearly all by calorimetry on powders: 28% off on average (our mark is 25%), and 7 are too large in size; the changes between them are 79% off (mark 50%), and 37 of 49 go the right way. This missed our marks. The measurements disagree too: monoclinic ZrO2 has 3.45 J/m² by its heat of solution (Radha et al., 2009), and 1.93 by that of adsorbing water (Drazin and Castro, 2015).", "r²SCAN+rVV10's shifts of the outer atoms, against 18 from diffraction on TiO2, Al2O3, MgO and ZnO: 64% off on average (our mark is 40%), and 12 are too large in size; 16 of 18 have the right sign. This missed our marks.", "The crystals' ionisation energies in HSE06, one-shot or self-consistent, against 9 from photoemission on oxides and GaN: 7% off on average (our mark is 10%), and 3 are too large in size; the changes between them are 71% off (mark 50%), and 24 of 27 go the right way. This missed our marks.", "A search with twice the effort, from another seed, found a lower form, by over 0.02 J/m², in 0 of 40 bare films that keep their phase. The largest gain was 0.00 J/m², or 0% of their mean surface energy.", "The records give the forms so found, but a film with no such start may have missed as much.", "In PBEsol, Quantum ESPRESSO's energies for each area differ from VASP's by 1.1% on average, in 82 of our bare films.", "On average over the 319 of our bare ZrO2 films that had both, one-shot HSE06 differs from self-consistent HSE06 by 0.2% in the energy for each area, +0.05 eV (+0.6%) in the ionisation energy and +0.12 eV (+2.4%) in the gap."], "thickness_at_the_crystal's_density_nm": 0.78, "r²SCAN+rVV10_phase": "Of the 32 bonds that its middle has as cut, it has broken 0, and it has made 0 new. As vectors they lie 0.13 Å from the crystal's, and have 152% of the differences between their lengths. The coordination there is 5.1. So it keeps its phase.", "energies": {"about": "The film's energy over that of its crystal, for the area of its two faces, so it's their mean.", "surface_energy_J_per_m2": {"r²SCAN+rVV10": 1.599, "r²SCAN": 1.347, "PBEsol": 1.31, "LDA": 1.608, "one-shot HSE06": 1.225, "HSE06": 1.229, "spread_as_percent_of_the_main_value": 24}, "the_compound's_usual_phase": "monoclinic (P2₁/c)", "the_film's_energy_over_that_phase's_crystal_meV_per_cation": {"r²SCAN+rVV10": 920.6, "r²SCAN": 803.9, "PBEsol": 783.0, "LDA": 919.5, "one-shot HSE06": 755.5, "HSE06": 756.3}, "its_own_crystal's_part_of_that_meV_per_cation": {"r²SCAN+rVV10": 60.9, "r²SCAN": 79.8, "PBEsol": 78.7, "LDA": 54.7, "one-shot HSE06": 96.6, "HSE06": 95.3}}, "r²SCAN+rVV10_stress": {"about": "The film's stress beyond its crystal's, as the mean of its two faces. It's positive where a face would shrink, and x is along the cell's first axis.", "surface_stress_N_per_m": {"xx": 1.73, "yy": 1.73, "xy": 0.03}}, "levels_eV": {"the_top's_vacuum_over_the_bottom's": {"r²SCAN+rVV10": 0.01, "r²SCAN": 0.01, "PBEsol": 0.01, "LDA": 0.01, "HSE06": 0.01}, "about_the_edges": "Against the vacuum beside each face. The film's own edges are its last filled and first empty levels, wherever in the film they lie. The crystal's edges are those of the bulk, placed by the mean potential at the middle layers' cations, so they leave out surface states and confinement.", "the_film's_own_edges": {"r²SCAN+rVV10": {"top": {"ionisation_energy": 7.61, "electron_affinity": 3.62}, "bottom": {"ionisation_energy": 7.59, "electron_affinity": 3.6}, "gap": 3.99}, "one-shot HSE06": {"top": {"ionisation_energy": 8.38, "electron_affinity": 3.17}, "bottom": {"ionisation_energy": 8.36, "electron_affinity": 3.16}, "gap": 5.2}, "HSE06": {"top": {"ionisation_energy": 8.34, "electron_affinity": 3.25}, "bottom": {"ionisation_energy": 8.32, "electron_affinity": 3.24}, "gap": 5.08}}, "the_crystal's_edges": {"r²SCAN+rVV10": {"top": {"ionisation_energy": 7.9, "electron_affinity": 3.32}, "bottom": {"ionisation_energy": 7.88, "electron_affinity": 3.3}, "gap": 4.58}, "one-shot HSE06": {"top": {"ionisation_energy": 8.63, "electron_affinity": 2.82}, "bottom": {"ionisation_energy": 8.61, "electron_affinity": 2.81}, "gap": 5.8}, "HSE06": {"top": {"ionisation_energy": 8.64, "electron_affinity": 2.93}, "bottom": {"ionisation_energy": 8.63, "electron_affinity": 2.92}, "gap": 5.71}}}, "r²SCAN+rVV10_structure": {"about": "Coordinations are Hoppe's effective ones, with their weighted bond lengths. An anion's charge is Bader's, with its hydrogens'. A face's anions are those down to 1.2 Å under its outer layer of cations.", "space_group_within_0.05_A": "P-4m2", "its_cut_leaves_two_like_faces": true, "the_crystal": {"coordination": 6.7, "bond_A": 2.156, "bader_charge_e": 2.69, "anions": ["8 O on 4 cations at 2.23 Å, -1.34 e"]}, "layers_of_cations_from_the_top": {"coordination": [4.5, 5.1, 4.5], "bond_A": [2.044, 2.08, 2.044], "bader_charge_e": [2.6, 2.66, 2.6]}, "spacings_between_them_A": [2.656, 2.657], "their_changes_from_the_crystal's_percent": [2.1, 2.1], "each_face's_anions_and_any_foreign_ones_inside": {"top": ["2 O on 2 cations at 2.02 Å, -1.27 e", "2 O on 4 cations at 2.26 Å, -1.34 e"], "bottom": ["2 O on 2 cations at 2.02 Å, -1.27 e", "2 O on 4 cations at 2.26 Å, -1.34 e"]}, "cell_A": [[5.084, 0.0, 0.0], [0.0, 5.084, 0.0], [0.0, 0.0, 21.2]], "fractional_positions": {"O": "0.7401 0.2474 0.6692; 0.2401 0.7474 0.6692; 0.2393 0.2465 0.5820; 0.7392 0.7464 0.5820; 0.2381 0.7455 0.5446; 0.7382 0.2454 0.5446; 0.7371 0.7451 0.4553; 0.2370 0.2452 0.4553; 0.2373 0.7449 0.4180; 0.7373 0.2448 0.4180; 0.2378 0.2443 0.3308; 0.7378 0.7442 0.3308", "Zr": "0.4904 0.9976 0.6253; 0.9904 0.4976 0.6253; 0.4873 0.4946 0.5000; 0.9873 0.9946 0.5000; 0.9880 0.4942 0.3747; 0.4880 0.9942 0.3747"}}, "run_times": ["a crystal's r²SCAN+rVV10 relaxation in VASP, with steps from PET-MAD, 10 runs (12 to 24 atoms): 274 to 1,537 s each on 16 vCPUs (AMD EPYC, Intel Xeon).", "a search of the faces with the learned potential PET-MAD, 2 runs (18 atoms): 104 to 201 s each on 16 vCPUs (AMD EPYC, Intel Xeon).", "a film's r²SCAN+rVV10 relaxation in VASP, with steps from PET-MAD (18 atoms): 344 s on 8 vCPUs (AMD EPYC).", "relaxations with the learned potential PET-MAD, 2 runs (18 atoms): 24 to 37 s each on 8 vCPUs (AMD EPYC, Intel Xeon).", "a film's single points in VASP, in r²SCAN+rVV10, r²SCAN, PBEsol and the LDA, with Bader's charges by critic2 (18 atoms): 369 s on 8 vCPUs (AMD EPYC).", "a film's one-shot HSE06 single point in VASP, after one in r²SCAN+rVV10 (18 atoms): 134 s on 16 vCPUs (AMD EPYC).", "a film's HSE06 single point in VASP, after one in r²SCAN+rVV10 (18 atoms): 711 s on 16 vCPUs (AMD EPYC).", "a crystal's single points in VASP, in r²SCAN+rVV10, r²SCAN, PBEsol and the LDA, with Bader's charges by critic2 (12 atoms): 151 s on 8 vCPUs (AMD EPYC).", "a crystal's one-shot HSE06 single point in VASP, after one in r²SCAN+rVV10, 3 runs (12 atoms): 97 to 197 s each on 8 vCPUs (AMD EPYC).", "a crystal's HSE06 single point in VASP, after one in r²SCAN+rVV10 (12 atoms): 714 s on 16 vCPUs (AMD EPYC).", "a crystal's single points in VASP, in r²SCAN+rVV10, r²SCAN, PBEsol and the LDA, with Bader's charges by critic2, 2 runs (12 atoms): 155 to 179 s each on 16 vCPUs (AMD EPYC).", "a crystal's HSE06 single point in VASP, after one in r²SCAN+rVV10, 2 runs (12 atoms): 952 to 1,148 s each on 32 vCPUs (AMD EPYC).", "a crystal's r²SCAN+rVV10 relaxation in VASP, with steps from PET-MAD, 2 runs (12 atoms): 330 to 446 s each on 8 vCPUs (Intel Xeon)."]}